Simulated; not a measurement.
{"material": "amorphous Zr₀.₈Hf₀.₂O₂ on InAs", "family": "amorphous insulators on silicon, germanium and other cubic channels", "design": {"channel": "InAs", "host": "Zr", "guest": "Hf", "share": 0.2, "nitrogen": 0}, "what": "one periodic stack of amorphous Zr₀.₈Hf₀.₂O₂ and InAs(001), with two interfaces", "formula": "Hf10In48Zr40As40O112", "method": "A stack is periodic, with two abrupt interfaces on InAs(001), and has no native oxide, interlayer, hydrogen or fixed charge. Both of the channel's faces end in In. The insulator has just enough extra anions to take the electrons of the faces' cut bonds. The insulator was melted and quenched between the faces by the learned potential PET-MAD, with every mass set to 25 u, under restraints that keep the channel whole, its back bonds free of anions, the anions apart and the film unpolarised. Then r²SCAN relaxed it for up to about eight steps at one k-point, with the channel's inner planes held, and lined up the two sides by the potentials at their atoms. The insulator's edges are medians over 6 cells of the glass alone, which PET-MAD quenched and r²SCAN relaxed. They are from PBE0 with 1/ε∞ of exact exchange, in one snapshot of PET-MAD's zero-point and 300 K vibrations. The channel's edges are HSE06's at r²SCAN's lattice, with the valence edge raised as spin–orbit coupling raises r²SCAN's. The code is our DFT code, but for the channel's lattice and spin–orbit shift and the glass's ε∞, which are VASP's.", "check_against_measurements": {"summary": "This method failed its check, against internal photoemission from one group on 12 channels and photoemission from seven groups on silicon. Between channels, a change in the insulator's conduction edge over the channel's valence edge was 0.68 eV off (root mean square), where 0.5 was allowed and predicting no change gives 0.70. A change of insulator was 0.69 eV off for electrons, against 0.64, and 0.87 for holes, against 0.92. Without silica, both were about twice as far off as predicting no change. Against internal photoemission, the conduction edges of insulators other than silica lay 0.5 eV too low on silicon, on average, and 0.5 eV too high on germanium. Barriers for holes were 0.7 eV too high on average, and Al₂O₃'s and HfO₂'s on silicon 0.9 to 2.3 eV too high. Nine of the alloy channels weren't compared, SiGe among them. The channel's gap, which the barrier for electrons subtracts, is unchecked, as are the density, the permittivity and the bonds.", "properties": {}}, "caveats": ["The potential feels no long-range field, and it sets where the ions near the interface end up, and so the interface's dipole. Melting eight pairs again in r²SCAN moved their mean barriers by up to 0.7 eV, and the standard errors leave that out.", "A stack has a gap if r²SCAN gives it over 0.3 eV at its one k-point. The others are averaged in, and the mean is unsound if they are the majority.", "By our own rule, a cell is partly crystallised if its cations' strongest Bragg peak is over half a perfect crystal's. Glassy ones have 0.15 to 0.4 of it, and some lie between.", "The hybrid's gaps of these glasses can miss those of real films by about 2 eV either way. Silica's is 9.9 eV against a measured 8.9 (Afanas'ev and Stesmans, 2000)."], "this_stack": {"electron_barrier_ev": 2.565, "hole_barrier_ev": 2.725, "r2scan_gap_at_one_k_point_ev": 1.261}, "mean_of_all_stacks": {"electron_barrier_ev": 2.753, "hole_barrier_ev": 2.535, "percent_with_a_gap": 100.0}, "partly_crystallised": false, "strongest_bragg_peak_of_the_cations": 0.313, "mean_atom_of_the_channel_faces": {"bonds_to_insulator_anions": 2.375, "bonds_to_insulator_cations": 0.0, "bonds_along_the_face": 0.0, "share_with_under_four_bonds": 0.0}, "largest_force_left_ev_angstrom": 0.095, "quench_ps": 13.8, "structure_from_learned_potential": {"lattice_angstrom": [[12.219, 0.0, 0.0], [0.0, 12.219, 0.0], [0.0, 0.0, 31.648]], "sites_fractional": [["In", 0.0184, 0.0346, 0.478], ["In", 0.2588, 0.242, 0.478], ["In", 0.0028, 0.5062, 0.4858], ["In", 0.2068, 0.7461, 0.4927], ["In", 0.537, 0.0369, 0.4813], ["In", 0.7917, 0.2431, 0.497], ["In", 0.482, 0.4909, 0.4652], ["In", 0.705, 0.7131, 0.4758], ["As", 0.1297, 0.3795, 0.4347], ["As", 0.385, 0.1212, 0.4323], ["As", 0.1279, 0.8828, 0.4358], ["As", 0.3556, 0.642, 0.4347], ["As", 0.642, 0.369, 0.4388], ["As", 0.8739, 0.1348, 0.4318], ["As", 0.6223, 0.8788, 0.4352], ["As", 0.8719, 0.6207, 0.4355], ["In", 0.0054, 0.258, 0.3864], ["In", 0.2532, 0.9986, 0.3849], ["In", 0.0001, 0.7525, 0.3874], ["In", 0.2496, 0.5023, 0.3862], ["In", 0.5099, 0.258, 0.3868], ["In", 0.7532, 0.0019, 0.3858], ["In", 0.4936, 0.7494, 0.3863], ["In", 0.7486, 0.4948, 0.3858], ["As", 0.125, 0.125, 0.3378], ["As", 0.375, 0.375, 0.3378], ["As", 0.125, 0.625, 0.3378], ["As", 0.375, 0.875, 0.3378], ["As", 0.625, 0.125, 0.3378], ["As", 0.875, 0.375, 0.3378], ["As", 0.625, 0.625, 0.3378], ["As", 0.875, 0.875, 0.3378], ["In", 0.0, 0.0, 0.2896], ["In", 0.25, 0.25, 0.2896], ["In", 0.0, 0.5, 0.2896], ["In", 0.25, 0.75, 0.2896], ["In", 0.5, 0.0, 0.2896], ["In", 0.75, 0.25, 0.2896], ["In", 0.5, 0.5, 0.2896], ["In", 0.75, 0.75, 0.2896], ["As", 0.125, 0.375, 0.2413], ["As", 0.375, 0.125, 0.2413], ["As", 0.125, 0.875, 0.2413], ["As", 0.375, 0.625, 0.2413], ["As", 0.625, 0.375, 0.2413], ["As", 0.875, 0.125, 0.2413], ["As", 0.625, 0.875, 0.2413], ["As", 0.875, 0.625, 0.2413], ["In", 0.0, 0.25, 0.193], ["In", 0.25, 0.0, 0.193], ["In", 0.0, 0.75, 0.193], ["In", 0.25, 0.5, 0.193], ["In", 0.5, 0.25, 0.193], ["In", 0.75, 0.0, 0.193], ["In", 0.5, 0.75, 0.193], ["In", 0.75, 0.5, 0.193], ["As", 0.125, 0.125, 0.1448], ["As", 0.375, 0.375, 0.1448], ["As", 0.125, 0.625, 0.1448], ["As", 0.375, 0.875, 0.1448], ["As", 0.625, 0.125, 0.1448], ["As", 0.875, 0.375, 0.1448], ["As", 0.625, 0.625, 0.1448], ["As", 0.875, 0.875, 0.1448], ["In", 0.0082, 0.9922, 0.0987], ["In", 0.2519, 0.2473, 0.0949], ["In", 0.9965, 0.5017, 0.0925], ["In", 0.245, 0.7556, 0.0993], ["In", 0.4919, 0.012, 0.0948], ["In", 0.7482, 0.2522, 0.0977], ["In", 0.5095, 0.4913, 0.0991], ["In", 0.7592, 0.7425, 0.0946], ["As", 0.1273, 0.3747, 0.0445], ["As", 0.3613, 0.1224, 0.0403], ["As", 0.1269, 0.8709, 0.0478], ["As", 0.3716, 0.6186, 0.0609], ["As", 0.6265, 0.3717, 0.0457], ["As", 0.8787, 0.121, 0.0573], ["As", 0.6265, 0.8779, 0.0533], ["As", 0.8861, 0.6287, 0.0356], ["In", 0.0156, 0.2196, 0.0071], ["In", 0.2224, 0.9849, 0.9857], ["In", 0.0461, 0.7409, 0.9854], ["In", 0.2673, 0.5047, 0.0039], ["In", 0.4629, 0.2856, 0.0004], ["In", 0.7739, 0.9815, 0.0095], ["In", 0.4971, 0.7414, 0.0169], ["In", 0.7209, 0.5221, 0.9974], ["Zr", 0.7403, 0.3488, 0.7053], ["O", 0.1834, 0.4283, 0.8513], ["O", 0.7073, 0.6252, 0.641], ["O", 0.1626, 0.6793, 0.6092], ["O", 0.3034, 0.2485, 0.7782], ["O", 0.4901, 0.4992, 0.7938], ["Zr", 0.8978, 0.5105, 0.6059], ["O", 0.8695, 0.2847, 0.8363], ["Zr", 0.9779, 0.3787, 0.795], ["O", 0.9803, 0.9014, 0.6151], ["O", 0.4194, 0.9278, 0.6168], ["Zr", 0.677, 0.1159, 0.9172], ["Zr", 0.7895, 0.9416, 0.8438], ["O", 0.0916, 0.6735, 0.7009], ["O", 0.5182, 0.2388, 0.9325], ["O", 0.2562, 0.1145, 0.6362], ["O", 0.6352, 0.8909, 0.8311], ["Zr", 0.7345, 0.2439, 0.7994], ["O", 0.7985, 0.7494, 0.53], ["Zr", 0.4368, 0.2778, 0.6734], ["Zr", 0.5386, 0.0432, 0.8215], ["Hf", 0.1679, 0.5483, 0.5672], ["Zr", 0.0476, 0.0879, 0.8316], ["Hf", 0.5333, 0.6245, 0.6574], ["Zr", 0.1099, 0.0294, 0.6271], ["Hf", 0.1432, 0.6742, 0.7683], ["O", 0.9878, 0.5385, 0.7635], ["Zr", 0.3499, 0.0748, 0.5876], ["O", 0.7745, 0.6797, 0.7583], ["O", 0.6374, 0.1613, 0.507], ["O", 0.8507, 0.3401, 0.7597], ["O", 0.1199, 0.439, 0.6481], ["Zr", 0.4794, 0.3147, 0.7907], ["O", 0.4198, 0.1525, 0.8415], ["O", 0.2141, 0.0726, 0.8305], ["Zr", 0.5174, 0.7723, 0.8426], ["O", 0.3733, 0.377, 0.4945], ["O", 0.7348, 0.8506, 0.6092], ["O", 0.6173, 0.7217, 0.8885], ["O", 0.1631, 0.5816, 0.5062], ["O", 0.0944, 0.2539, 0.8112], ["O", 0.4405, 0.6213, 0.7086], ["O", 0.0077, 0.5212, 0.5573], ["Zr", 0.7141, 0.6963, 0.5808], ["O", 0.3436, 0.5351, 0.5612], ["Zr", 0.3596, 0.3625, 0.558], ["O", 0.078, 0.9167, 0.8114], ["Hf", 0.5892, 0.1823, 0.5683], ["O", 0.2622, 0.2773, 0.6937], ["Hf", 0.7927, 0.6527, 0.6945], ["O", 0.1072, 0.1707, 0.5033], ["O", 0.6995, 0.0974, 0.8336], ["O", 0.4169, 0.7061, 0.6218], ["O", 0.0863, 0.1741, 0.5963], ["O", 0.2164, 0.814, 0.8684], ["O", 0.5653, 0.1716, 0.7772], ["O", 0.1552, 0.8434, 0.9475], ["O", 0.8868, 0.0929, 0.6441], ["O", 0.1958, 0.644, 0.9774], ["O", 0.1786, 0.3741, 0.5658], ["O", 0.7569, 0.5499, 0.8203], ["O", 0.9981, 0.4148, 0.92], ["Zr", 0.2705, 0.7294, 0.9272], ["Zr", 0.5394, 0.6232, 0.9258], ["Zr", 0.0724, 0.5285, 0.8845], ["O", 0.0069, 0.1692, 0.8859], ["O", 0.4186, 0.9085, 0.8293], ["O", 0.2321, 0.5832, 0.8998], ["Zr", 0.1701, 0.2209, 0.7421], ["O", 0.9875, 0.7552, 0.7649], ["Zr", 0.6027, 0.098, 0.7169], ["O", 0.9069, 0.9268, 0.9739], ["O", 0.3807, 0.367, 0.8393], ["O", 0.7336, 0.2759, 0.9083], ["Zr", 0.4534, 0.6664, 0.5526], ["O", 0.3268, 0.1967, 0.5434], ["O", 0.6453, 0.3649, 0.7653], ["O", 0.8769, 0.2768, 0.679], ["O", 0.2746, 0.2222, 0.9015], ["O", 0.4182, 0.7251, 0.9566], ["Zr", 0.9404, 0.8285, 0.5542], ["O", 0.5049, 0.0265, 0.549], ["O", 0.9219, 0.5547, 0.6709], ["Zr", 0.6512, 0.5457, 0.7763], ["O", 0.6782, 0.0692, 0.5994], ["Hf", 0.9641, 0.0428, 0.9358], ["O", 0.2075, 0.5339, 0.7345], ["O", 0.2937, 0.6026, 0.8002], ["O", 0.9263, 0.9768, 0.7069], ["O", 0.5617, 0.6293, 0.5033], ["O", 0.45, 0.1343, 0.7009], ["O", 0.5741, 0.7944, 0.5628], ["O", 0.9546, 0.3494, 0.601], ["Zr", 0.1792, 0.2843, 0.6368], ["O", 0.9535, 0.4957, 0.8411], ["O", 0.5696, 0.5913, 0.5882], ["O", 0.7628, 0.1612, 0.7391], ["O", 0.3391, 0.0041, 0.9397], ["O", 0.9152, 0.6873, 0.6024], ["O", 0.3924, 0.4223, 0.9756], ["O", 0.5484, 0.0401, 0.89], ["O", 0.0689, 0.3488, 0.7367], ["Zr", 0.4013, 0.1236, 0.9072], ["Zr", 0.0452, 0.8032, 0.8725], ["Zr", 0.5797, 0.9346, 0.5976], ["O", 0.7132, 0.2888, 0.5768], ["O", 0.6161, 0.2538, 0.6834], ["Zr", 0.9044, 0.2915, 0.9015], ["O", 0.7645, 0.5289, 0.5691], ["O", 0.0855, 0.1583, 0.6811], ["O", 0.6687, 0.0778, 0.9747], ["Zr", 0.9533, 0.9139, 0.7654], ["O", 0.9321, 0.9655, 0.5254], ["O", 0.9256, 0.3562, 0.5044], ["Zr", 0.2505, 0.9075, 0.8188], ["O", 0.1648, 0.8673, 0.6528], ["O", 0.607, 0.3169, 0.8403], ["Zr", 0.6497, 0.8275, 0.7525], ["O", 0.5691, 0.7071, 0.7878], ["O", 0.2177, 0.9618, 0.5822], ["O", 0.9015, 0.1955, 0.9552], ["O", 0.6332, 0.7383, 0.6985], ["O", 0.6806, 0.9731, 0.6838], ["Hf", 0.5883, 0.3669, 0.9], ["O", 0.6106, 0.6472, 0.9843], ["O", 0.0721, 0.6659, 0.8304], ["O", 0.4817, 0.4928, 0.891], ["O", 0.7111, 0.5128, 0.7157], ["O", 0.0195, 0.9627, 0.8852], ["O", 0.0728, 0.7751, 0.5322], ["O", 0.6599, 0.4854, 0.9348], ["O", 0.88, 0.788, 0.6785], ["O", 0.8853, 0.7931, 0.8441], ["Zr", 0.8228, 0.9382, 0.6536], ["O", 0.8891, 0.1863, 0.5535], ["Zr", 0.3365, 0.5258, 0.8542], ["O", 0.3353, 0.3313, 0.6229], ["Zr", 0.2506, 0.2616, 0.8419], ["Hf", 0.9322, 0.1429, 0.7083], ["O", 0.8058, 0.0171, 0.9016], ["O", 0.4054, 0.6847, 0.8764], ["O", 0.3191, 0.768, 0.5465], ["Hf", 0.6394, 0.4381, 0.5999], ["O", 0.79, 0.8927, 0.7726], ["O", 0.4336, 0.3757, 0.7297], ["Zr", 0.0363, 0.75, 0.6484], ["Zr", 0.8977, 0.6414, 0.8062], ["Hf", 0.8413, 0.239, 0.6135], ["O", 0.0919, 0.0906, 0.9729], ["O", 0.8991, 0.0299, 0.812], ["O", 0.5595, 0.9658, 0.7582], ["Zr", 0.0295, 0.2728, 0.5452], ["O", 0.0243, 0.6798, 0.915], ["O", 0.233, 0.8073, 0.7696], ["O", 0.7656, 0.4009, 0.639], ["O", 0.041, 0.1033, 0.7591], ["O", 0.5355, 0.459, 0.6504], ["Zr", 0.0658, 0.5001, 0.702], ["Zr", 0.3702, 0.5256, 0.7474], ["O", 0.5235, 0.3492, 0.5674], ["O", 0.4738, 0.166, 0.6146], ["Zr", 0.283, 0.8146, 0.6093]]}, "structure_after_r2scan": {"lattice_angstrom": [[12.219, 0.0, 0.0], [0.0, 12.219, 0.0], [0.0, 0.0, 31.648]], "sites_fractional": [["In", 0.0145, 0.0274, 0.4775], ["In", 0.2537, 0.2403, 0.4779], ["In", 0.999, 0.5046, 0.4863], ["In", 0.2015, 0.7397, 0.4929], ["In", 0.5336, 0.0356, 0.4818], ["In", 0.7882, 0.2366, 0.4947], ["In", 0.4804, 0.4843, 0.4655], ["In", 0.6965, 0.7085, 0.4757], ["As", 0.1263, 0.379, 0.4348], ["As", 0.3829, 0.1205, 0.4324], ["As", 0.1287, 0.8793, 0.4359], ["As", 0.3549, 0.6373, 0.4353], ["As", 0.641, 0.3644, 0.4391], ["As", 0.8729, 0.1299, 0.4306], ["As", 0.6178, 0.877, 0.4353], ["As", 0.8684, 0.621, 0.4362], ["In", 0.0035, 0.2565, 0.3864], ["In", 0.2522, 0.9977, 0.3852], ["In", 0.9983, 0.7514, 0.3879], ["In", 0.2483, 0.5006, 0.3862], ["In", 0.5078, 0.2555, 0.3868], ["In", 0.7497, 0.9979, 0.386], ["In", 0.4907, 0.7468, 0.3865], ["In", 0.748, 0.4935, 0.3863], ["As", 0.125, 0.125, 0.3378], ["As", 0.375, 0.375, 0.3378], ["As", 0.125, 0.625, 0.3378], ["As", 0.375, 0.875, 0.3378], ["As", 0.625, 0.125, 0.3378], ["As", 0.875, 0.375, 0.3378], ["As", 0.625, 0.625, 0.3378], ["As", 0.875, 0.875, 0.3378], ["In", 0.0, 0.0, 0.2896], ["In", 0.25, 0.25, 0.2896], ["In", 0.0, 0.5, 0.2896], ["In", 0.25, 0.75, 0.2896], ["In", 0.5, 0.0, 0.2896], ["In", 0.75, 0.25, 0.2896], ["In", 0.5, 0.5, 0.2896], ["In", 0.75, 0.75, 0.2896], ["As", 0.125, 0.375, 0.2413], ["As", 0.375, 0.125, 0.2413], ["As", 0.125, 0.875, 0.2413], ["As", 0.375, 0.625, 0.2413], ["As", 0.625, 0.375, 0.2413], ["As", 0.875, 0.125, 0.2413], ["As", 0.625, 0.875, 0.2413], ["As", 0.875, 0.625, 0.2413], ["In", 0.0, 0.25, 0.193], ["In", 0.25, 0.0, 0.193], ["In", 0.0, 0.75, 0.193], ["In", 0.25, 0.5, 0.193], ["In", 0.5, 0.25, 0.193], ["In", 0.75, 0.0, 0.193], ["In", 0.5, 0.75, 0.193], ["In", 0.75, 0.5, 0.193], ["As", 0.125, 0.125, 0.1448], ["As", 0.375, 0.375, 0.1448], ["As", 0.125, 0.625, 0.1448], ["As", 0.375, 0.875, 0.1448], ["As", 0.625, 0.125, 0.1448], ["As", 0.875, 0.375, 0.1448], ["As", 0.625, 0.625, 0.1448], ["As", 0.875, 0.875, 0.1448], ["In", 0.0078, 0.9927, 0.0986], ["In", 0.251, 0.2477, 0.0945], ["In", 0.9949, 0.5034, 0.0921], ["In", 0.2447, 0.7556, 0.0992], ["In", 0.4917, 0.0124, 0.0945], ["In", 0.7478, 0.2518, 0.0973], ["In", 0.5089, 0.492, 0.0982], ["In", 0.7578, 0.7423, 0.0945], ["As", 0.124, 0.3743, 0.044], ["As", 0.3608, 0.1226, 0.04], ["As", 0.125, 0.87, 0.0481], ["As", 0.3681, 0.6172, 0.0603], ["As", 0.6268, 0.3721, 0.0448], ["As", 0.8758, 0.1179, 0.0567], ["As", 0.6238, 0.8755, 0.0528], ["As", 0.8831, 0.6311, 0.0351], ["In", 0.0114, 0.2186, 0.0068], ["In", 0.2198, 0.9849, 0.9864], ["In", 0.0373, 0.7493, 0.984], ["In", 0.261, 0.5068, 0.0028], ["In", 0.4604, 0.2895, 0.0009], ["In", 0.7739, 0.9753, 0.009], ["In", 0.4914, 0.7411, 0.0158], ["In", 0.7159, 0.5256, 0.9965], ["Zr", 0.7369, 0.3408, 0.7056], ["O", 0.1741, 0.4271, 0.8502], ["O", 0.7018, 0.6086, 0.6397], ["O", 0.153, 0.6734, 0.6083], ["O", 0.294, 0.236, 0.7764], ["O", 0.4879, 0.4992, 0.7914], ["Zr", 0.8916, 0.5077, 0.6049], ["O", 0.8642, 0.2845, 0.837], ["Zr", 0.9733, 0.3768, 0.7946], ["O", 0.9651, 0.8988, 0.6139], ["O", 0.4048, 0.9231, 0.6161], ["Zr", 0.6725, 0.1144, 0.9187], ["Zr", 0.7833, 0.9391, 0.845], ["O", 0.0874, 0.6725, 0.7003], ["O", 0.5133, 0.2408, 0.9337], ["O", 0.2439, 0.1143, 0.6324], ["O", 0.6274, 0.8928, 0.8374], ["Zr", 0.7295, 0.2423, 0.8003], ["O", 0.7891, 0.7459, 0.5296], ["Zr", 0.4283, 0.2693, 0.6735], ["Zr", 0.5327, 0.041, 0.8233], ["Hf", 0.1636, 0.5385, 0.5684], ["Zr", 0.0417, 0.0846, 0.8318], ["Hf", 0.5258, 0.6194, 0.6564], ["Zr", 0.1002, 0.0246, 0.628], ["Hf", 0.1396, 0.6747, 0.7673], ["O", 0.977, 0.5347, 0.7613], ["Zr", 0.3396, 0.0677, 0.5851], ["O", 0.7687, 0.6798, 0.7557], ["O", 0.6357, 0.1552, 0.51], ["O", 0.8467, 0.3328, 0.7602], ["O", 0.1188, 0.4383, 0.6474], ["Zr", 0.4766, 0.3123, 0.7898], ["O", 0.4137, 0.1532, 0.8415], ["O", 0.2081, 0.0698, 0.8317], ["Zr", 0.5141, 0.77, 0.8414], ["O", 0.3694, 0.3736, 0.4948], ["O", 0.7109, 0.8339, 0.6138], ["O", 0.6118, 0.7109, 0.8866], ["O", 0.1601, 0.5759, 0.5075], ["O", 0.087, 0.2493, 0.8108], ["O", 0.4288, 0.613, 0.706], ["O", 0.0027, 0.521, 0.5569], ["Zr", 0.7074, 0.6867, 0.58], ["O", 0.3375, 0.5265, 0.5623], ["Zr", 0.3605, 0.3545, 0.5585], ["O", 0.0728, 0.9142, 0.8113], ["Hf", 0.5852, 0.1693, 0.5716], ["O", 0.2537, 0.2685, 0.6919], ["Hf", 0.7858, 0.6448, 0.6927], ["O", 0.102, 0.1649, 0.5028], ["O", 0.6948, 0.096, 0.8343], ["O", 0.4122, 0.705, 0.6201], ["O", 0.0642, 0.1687, 0.5972], ["O", 0.2107, 0.8118, 0.8678], ["O", 0.5604, 0.1676, 0.7773], ["O", 0.1543, 0.8464, 0.9481], ["O", 0.8666, 0.0884, 0.6462], ["O", 0.1876, 0.6464, 0.9773], ["O", 0.1719, 0.3642, 0.5653], ["O", 0.7501, 0.5501, 0.8187], ["O", 0.9914, 0.4145, 0.9193], ["Zr", 0.2625, 0.7283, 0.9272], ["Zr", 0.53, 0.619, 0.9246], ["Zr", 0.0662, 0.5271, 0.8836], ["O", 0.001, 0.1654, 0.8862], ["O", 0.4128, 0.9075, 0.8301], ["O", 0.2257, 0.5801, 0.8998], ["Zr", 0.1621, 0.2141, 0.741], ["O", 0.9823, 0.7535, 0.764], ["Zr", 0.5962, 0.0921, 0.7188], ["O", 0.9086, 0.9178, 0.9733], ["O", 0.369, 0.3698, 0.8331], ["O", 0.7294, 0.274, 0.9092], ["Zr", 0.4462, 0.6575, 0.5518], ["O", 0.3206, 0.1919, 0.5418], ["O", 0.6409, 0.3605, 0.7649], ["O", 0.8794, 0.2735, 0.6803], ["O", 0.2697, 0.2284, 0.9003], ["O", 0.4111, 0.7244, 0.9558], ["Zr", 0.9319, 0.8254, 0.5524], ["O", 0.4929, 0.0185, 0.548], ["O", 0.9242, 0.5606, 0.6679], ["Zr", 0.646, 0.5473, 0.7745], ["O", 0.6607, 0.0451, 0.6028], ["Hf", 0.9613, 0.0402, 0.9357], ["O", 0.2007, 0.5324, 0.7344], ["O", 0.2888, 0.6009, 0.7993], ["O", 0.9157, 0.9682, 0.7068], ["O", 0.5565, 0.6184, 0.5031], ["O", 0.4448, 0.1245, 0.6999], ["O", 0.5678, 0.7833, 0.5576], ["O", 0.9551, 0.3504, 0.6], ["Zr", 0.1709, 0.2807, 0.635], ["O", 0.9469, 0.4956, 0.84], ["O", 0.5614, 0.5833, 0.5881], ["O", 0.7579, 0.1564, 0.7388], ["O", 0.3335, 0.0103, 0.94], ["O", 0.8999, 0.6855, 0.5998], ["O", 0.3908, 0.4269, 0.9762], ["O", 0.5419, 0.0441, 0.8916], ["O", 0.0656, 0.3467, 0.7365], ["Zr", 0.3952, 0.1284, 0.9075], ["Zr", 0.0392, 0.8011, 0.8703], ["Zr", 0.562, 0.9155, 0.5953], ["O", 0.7021, 0.2706, 0.5888], ["O", 0.6103, 0.2469, 0.6844], ["Zr", 0.8995, 0.2892, 0.9017], ["O", 0.7573, 0.5178, 0.568], ["O", 0.0769, 0.1444, 0.6807], ["O", 0.667, 0.0744, 0.9759], ["Zr", 0.9454, 0.9109, 0.7661], ["O", 0.917, 0.9611, 0.5225], ["O", 0.9237, 0.3523, 0.5029], ["Zr", 0.2468, 0.9067, 0.819], ["O", 0.1513, 0.8625, 0.6515], ["O", 0.6013, 0.3147, 0.8403], ["Zr", 0.6478, 0.8294, 0.7473], ["O", 0.5663, 0.7115, 0.7858], ["O", 0.2074, 0.9561, 0.5813], ["O", 0.897, 0.1927, 0.9554], ["O", 0.6247, 0.724, 0.6965], ["O", 0.6778, 0.9534, 0.6931], ["Hf", 0.5853, 0.3654, 0.9003], ["O", 0.6034, 0.6471, 0.983], ["O", 0.0665, 0.6635, 0.8289], ["O", 0.4731, 0.4854, 0.8901], ["O", 0.7146, 0.5046, 0.7162], ["O", 0.0146, 0.9591, 0.8853], ["O", 0.0643, 0.7742, 0.53], ["O", 0.6534, 0.4855, 0.9342], ["O", 0.87, 0.7822, 0.6769], ["O", 0.88, 0.7905, 0.8432], ["Zr", 0.809, 0.931, 0.6531], ["O", 0.8775, 0.189, 0.5526], ["Zr", 0.3292, 0.5255, 0.8535], ["O", 0.3281, 0.3287, 0.6228], ["Zr", 0.2446, 0.2594, 0.8401], ["Hf", 0.9214, 0.1341, 0.7094], ["O", 0.8011, 0.0149, 0.9031], ["O", 0.4007, 0.6811, 0.8753], ["O", 0.3115, 0.7607, 0.5463], ["Hf", 0.6363, 0.4303, 0.6024], ["O", 0.7817, 0.8897, 0.7751], ["O", 0.4253, 0.3682, 0.7295], ["Zr", 0.0241, 0.7438, 0.648], ["Zr", 0.8915, 0.6394, 0.8044], ["Hf", 0.8467, 0.2374, 0.6153], ["O", 0.0875, 0.0889, 0.9734], ["O", 0.8932, 0.0272, 0.813], ["O", 0.5533, 0.9619, 0.7612], ["Zr", 0.0243, 0.2682, 0.5437], ["O", 0.0224, 0.6817, 0.9141], ["O", 0.2279, 0.8072, 0.7692], ["O", 0.7694, 0.3993, 0.6403], ["O", 0.0322, 0.0969, 0.7589], ["O", 0.5319, 0.4518, 0.6514], ["Zr", 0.0617, 0.498, 0.7017], ["Zr", 0.3633, 0.5195, 0.7468], ["O", 0.5238, 0.3431, 0.5662], ["O", 0.4603, 0.1628, 0.6134], ["Zr", 0.2715, 0.8084, 0.6083]]}, "definitions": "The barrier for holes is the channel's valence edge less the insulator's, and that for electrons is the insulator's conduction edge less the channel's. By our own rule, the glass's valence edge passes over one filled level for every 20 anions, which in oxides usually puts it 0.2 to 0.7 eV under the highest, and with nitrogen can put it further. Its conduction edge passes over up to as many empty levels that are spread over fewer than ten atoms.", "run_times": ["r²SCAN and HSE06 on the channel's crystal in our DFT code (8 atoms): 52 s on 16 vCPUs (AMD EPYC).", "melt, quench and vibrations of the glass with PET-MAD, 6 runs (105 atoms): 776 to 2,480 s each on 4 vCPUs (AMD EPYC, Intel Xeon).", "r²SCAN relaxation of the glass in our DFT code, 6 runs (105 atoms): 126 to 591 s each on 16 vCPUs (AMD EPYC, Intel Xeon).", "levels of the glass in our DFT code, once with HSE06 and twice with dielectric-dependent PBE0, 6 runs (105 atoms): 230 to 538 s each on 16 vCPUs (AMD EPYC, Intel Xeon).", "melt and quench of the insulator on the channel with PET-MAD, 10 runs (250 atoms): 624 to 1,853 s each on 16 vCPUs (AMD EPYC, Intel Xeon).", "r²SCAN relaxation of the stack in our DFT code, 10 runs (250 atoms): 372 to 615 s each on 16 vCPUs (AMD EPYC, Intel Xeon)."]}